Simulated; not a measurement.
{"formula": "ZnGa2O4", "space_group": "Fd-3m", "property": "the electronic and static permittivities, Born charges and optical vibrations at Γ", "method": {"name": "the dielectric response, starting from the crystal as relaxed in PBE0", "program": "our DFT code", "run_in": "PBE0", "as_run": ["Our DFT code calculated the response to a field and the vibrations at Γ by perturbation theory in PBE0, for the relaxed crystal."], "by_quantity": ["birefringence: PBE0, of the electrons alone, at long wavelengths; in size", "refractive index: PBE0, of the electrons alone, at long wavelengths"], "in_general": "Perturbation theory gives the electronic permittivity and, except in most magnets, the Born charges. Where it can't take the ground state's functional, another stands in. Harmonic vibrations give the ions' part. Against measurements, r²SCAN's electronic permittivity was typically 5% off (HSE06's 2%), at worst 31% high or 66% low, and the top frequency 3%. Across 120 crystals, r²SCAN's static permittivity was typically 4% off below 20, and 21% above. Our DFT code gives the electrons' response and force constants. A repeat uses VASP. Our own scripts take slopes where runs give only forces or Berry phases, impose symmetry and sum rules, find the modes, and apply Gonze and Lee's formulas."}, "notes": ["Our DFT code calculated the response to a field and the vibrations at Γ by perturbation theory in PBE0, for the relaxed crystal."], "values": {"electronic_permittivity": 3.64, "static_permittivity": 10.5, "refractive_index": 1.907, "birefringence": 0, "lowest_optical_vibration_at_Γ_in_cm⁻¹": 135, "highest_vibration_at_Γ_without_the_longitudinal_shift_in_cm⁻¹": 718, "highest_vibration_at_Γ_with_the_longitudinal_shift_in_cm⁻¹": 718}, "structure": {"origin_choice": 2, "cell": {"a": 8.334}, "sites": [["Zn", "8a", 0.125, 0.125, 0.125], ["Ga", "16d", 0.5, 0.5, 0.5], ["O", "32e", 0.2619, 0.2619, 0.2619]], "relaxed_in": "PBE0", "starting_structure": "a calculated one from the Materials Project"}, "notes_on_the_results": {"notes": ["Electronic permittivity ε∞, with the ions held: 3.64. Well below the gap and above the vibrations, the mean gives a refractive index of 1.907.", "Born charges in e, as means over directions: Zn +2.26, Ga +3.11 (principal values +2.83, +2.83 and +3.68), O −2.12 (principal values −2.36, −2.00 and −2.00).", "Static permittivity, with the ions free and the cell held: 10.5. Of the 6.82 that the ions add to the mean, 4.57 comes from the vibration at 395 cm⁻¹ (kinetic energy 65% O and 34% Ga) and 1.59 from that at 330 cm⁻¹ (69% Ga, 19% Zn and 12% O). The lowest vibration that adds 0.1 or more is at 176 cm⁻¹ (55% Zn and 38% Ga), and adds 0.27. The polar vibrations' mean frequency, weighted by what each adds and taken over inverse squares, is 356 cm⁻¹.", "Optical vibrations at Γ, without the longitudinal shift, in cm⁻¹: 135 (×3), 176* (×3), 186 (×3), 218 (×2), 328 (×3), 330* (×3), 366 (×2), 395* (×3), 406, 421 (×3), 462 (×3), 557* (×3), 558 (×2), 614 (×3), 701, 718. Those marked * are infrared-active. The lowest one's kinetic energy is 94% Ga, and the highest one's 100% O. With the field that a long polar wave brings, the polar vibrations reach 680 cm⁻¹ at most, so the highest frequency is still the 718 of one that isn't polar."]}, "run_times": {"this_calculation": ["Our DFT code, PBE0 DFPT Γ-point phonons with their ground state (14 atoms, 4×4×4 k-mesh): 16 min on 16 vCPUs (Intel Xeon).", "Our DFT code, PBE0 single point (14 atoms, 16 k-points): 10 s on 16 vCPUs (Intel Xeon).", "Our DFT code, PBE0 DFPT permittivity and Born charges with their ground state, 2 runs (14 atoms): 54 s (16 k-points) and 2.5 min (4×4×4 k-mesh) on 16 vCPUs (Intel Xeon).", "Together these used 5.1 vCPU-hours."]}}